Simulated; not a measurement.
{"formula": "Bi2S3", "space_group": "C2/m", "property": "infrared spectrum", "method": {"name": "r²SCAN+rVV10, from the harmonic vibrations at Γ and the Born charges, with the response to a field in r²SCAN", "program": "dft", "known_error": "In our tests of r²SCAN on 200 measured infrared and Raman lines of 41 crystals, half of the frequencies were within 1.6% and nine in ten within 7%, soft ones worst, but no intensity was compared with a measurement."}, "notes": ["By symmetry, the optical modes are 10Ag + 5Bg, seen in Raman spectra alone; and 4Au + 8Bu, seen in infrared spectra alone.", "Only a few kinds of bond are examined in naming a mode's motion, so it may also stretch others.", "The lines are at their harmonic, transverse frequencies. Stability away from Γ wasn't calculated. Intensities are areas, averaged over directions and for a mole of the formula as it's written. A relative one has the largest as 100, and is null where symmetry forbids the line. Brackets give the direction of the field that is absorbed. Only the main shares of the kinetic energy are given.", "The values leave out spin–orbit coupling.", "The remaining notes are on the crystal's structure and ground state.", "Without spin–orbit coupling, the gap in r²SCAN+rVV10 of a compound of Pb, Bi or Po can be far wider than the real one, as it is in PbTe and Bi₂Te₃.", "With spin–orbit coupling a gap in r²SCAN+rVV10 is usually too narrow, so it needn't be nearer the real one than the gap without."], "caution": "The crystal's structure or ground state is in some doubt; see the notes after the results.", "values": {"infrared_active_lines": 12, "strongest_line_cm-1": 108, "its_intensity_km_per_mol": 1740, "total_intensity_km_per_mol": 3624, "highest_polar_longitudinal_frequency_cm-1": 295, "lines": [{"frequency_cm-1": 31, "symmetry": "Bg", "relative_intensity": null, "raman_active": true, "kinetic_energy": "Bi 97%"}, {"frequency_cm-1": 41, "symmetry": "Ag", "relative_intensity": null, "raman_active": true, "kinetic_energy": "Bi 90%"}, {"frequency_cm-1": 43, "symmetry": "Bu (⊥ b)", "relative_intensity": 2, "raman_active": false, "kinetic_energy": "Bi 91%"}, {"frequency_cm-1": 44, "symmetry": "Au (∥ b)", "relative_intensity": 1, "raman_active": false, "kinetic_energy": "Bi 95%"}, {"frequency_cm-1": 59, "symmetry": "Ag", "relative_intensity": null, "raman_active": true, "kinetic_energy": "Bi 93%"}, {"frequency_cm-1": 59, "symmetry": "Bg", "relative_intensity": null, "raman_active": true, "kinetic_energy": "Bi 95%"}, {"frequency_cm-1": 71, "symmetry": "Bu (⊥ b)", "relative_intensity": 15, "raman_active": false, "kinetic_energy": "Bi 79%, S 21%"}, {"frequency_cm-1": 89, "symmetry": "Ag", "relative_intensity": null, "raman_active": true, "kinetic_energy": "Bi 70%, S 30%"}, {"frequency_cm-1": 98, "symmetry": "Ag", "relative_intensity": null, "raman_active": true, "kinetic_energy": "Bi 85%"}, {"frequency_cm-1": 108, "symmetry": "Au (∥ b)", "relative_intensity": 100, "raman_active": false, "kinetic_energy": "S 82%, Bi 18%", "motion": "stretches Bi–S"}, {"frequency_cm-1": 130, "symmetry": "Bu (⊥ b)", "relative_intensity": 55, "raman_active": false, "kinetic_energy": "S 77%, Bi 23%"}, {"frequency_cm-1": 130, "symmetry": "Ag", "relative_intensity": null, "raman_active": true, "kinetic_energy": "S 73%, Bi 27%"}, {"frequency_cm-1": 156, "symmetry": "Bg", "relative_intensity": null, "raman_active": true, "kinetic_energy": "S 97%", "motion": "stretches Bi–S"}, {"frequency_cm-1": 181, "symmetry": "Au (∥ b)", "relative_intensity": 0, "raman_active": false, "kinetic_energy": "S 96%", "motion": "stretches Bi–S"}, {"frequency_cm-1": 185, "symmetry": "Bu (⊥ b)", "relative_intensity": 13, "raman_active": false, "kinetic_energy": "S 95%", "motion": "stretches Bi–S"}, {"frequency_cm-1": 201, "symmetry": "Bg", "relative_intensity": null, "raman_active": true, "kinetic_energy": "S 96%", "motion": "stretches Bi–S"}, {"frequency_cm-1": 211, "symmetry": "Ag", "relative_intensity": null, "raman_active": true, "kinetic_energy": "S 99%", "motion": "stretches Bi–S"}, {"frequency_cm-1": 222, "symmetry": "Au (∥ b)", "relative_intensity": 4, "raman_active": false, "kinetic_energy": "S 98%", "motion": "stretches Bi–S"}, {"frequency_cm-1": 223, "symmetry": "Ag", "relative_intensity": null, "raman_active": true, "kinetic_energy": "S 87%", "motion": "stretches Bi–S"}, {"frequency_cm-1": 223, "symmetry": "Bu (⊥ b)", "relative_intensity": 3, "raman_active": false, "kinetic_energy": "S 92%", "motion": "stretches Bi–S"}, {"frequency_cm-1": 226, "symmetry": "Bg", "relative_intensity": null, "raman_active": true, "kinetic_energy": "S 99%", "motion": "stretches Bi–S"}, {"frequency_cm-1": 233, "symmetry": "Bu (⊥ b)", "relative_intensity": 11, "raman_active": false, "kinetic_energy": "S 84%, Bi 16%", "motion": "stretches Bi–S"}, {"frequency_cm-1": 259, "symmetry": "Ag", "relative_intensity": null, "raman_active": true, "kinetic_energy": "S 89%", "motion": "stretches Bi–S"}, {"frequency_cm-1": 265, "symmetry": "Bu (⊥ b)", "relative_intensity": 2, "raman_active": false, "kinetic_energy": "S 94%", "motion": "stretches Bi–S"}, {"frequency_cm-1": 267, "symmetry": "Ag", "relative_intensity": null, "raman_active": true, "kinetic_energy": "S 99%", "motion": "stretches Bi–S"}, {"frequency_cm-1": 274, "symmetry": "Ag", "relative_intensity": null, "raman_active": true, "kinetic_energy": "S 92%", "motion": "stretches Bi–S"}, {"frequency_cm-1": 288, "symmetry": "Bu (⊥ b)", "relative_intensity": 3, "raman_active": false, "kinetic_energy": "S 89%", "motion": "stretches Bi–S"}]}, "structure": {"cell": {"a": 14.518, "b": 3.976, "c": 9.397, "beta": 95.62}, "sites": [["Bi", "4i", 0.1207, 0, 0.4892], ["Bi", "4i", 0.3171, 0, 0.8707], ["S", "4i", 0.135, 0, 0.9416], ["S", "4i", 0.2623, 0, 0.3412], ["S", "4i", 0.4606, 0, 0.6766]], "relaxed_in": "r²SCAN+rVV10", "starting_structure": "a guess, made by putting other elements into a known structure and scaling its cell"}, "ground_state": {"method": "r²SCAN+rVV10", "program": "dft", "energy_above_hull_meV_per_atom": 60, "magnetic_order": "none"}, "notes_on_the_results": {"notes": ["The Born charges, as means over directions and each element's atoms, are 4.61 for Bi and −3.07 for S. A line's dipole needn't follow from the mean Born charges, since their principal values run from 1.70 to 6.68 for Bi and from −4.19 to −1.02 for S.", "The remaining notes are on the crystal's structure and ground state.", "The crystal's relaxation moved far from the starting structure.", "The crystal lies 60 meV per atom above another structure of this formula, a measured one (COD 9003474) in space group Pnma."]}, "run_times": {"this_property": ["r²SCAN+rVV10 finite-difference Γ-point phonons with their ground state (10 atoms, 60 k-points): 95 s on 16 vCPUs (Intel Xeon).", "r²SCAN DFPT permittivity and Born charges with their ground state (10 atoms, 60 k-points, 225-point k-mesh for the density and further k-points of its own for the field's response): 66 s on 16 vCPUs (AMD EPYC).", "Together these used 43 vCPU-minutes."]}}